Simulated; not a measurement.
{"formula": "LaIr2", "space_group": "Fd-3m", "property": "relaxed structure and ground state", "method": {"name": "r²SCAN0", "program": "dft", "in_general": "The crystal is relaxed with density functional theory in a plane-wave PAW code, using r²SCAN0, a hybrid of r²SCAN with a quarter of exact exchange, with spin. DFT starts from a learned potential's guess (PET-MAD or PET-OMat) where that lies near the starting structure, and from the starting structure too where the guess goes far. A few collinear magnetic orders are tried wherever a moment survives, and the relaxation keeps the starting symmetry unless such an order lowers it. All this is at 0 K, for perfectly ordered crystals, without zero-point energy, spin–orbit coupling, a Hubbard U or long-range dispersion forces. Here r²SCAN relaxes each crystal first and searches its magnetic orders. r²SCAN0 then relaxes it again on a coarser k-mesh, and its energy is corrected to the usual mesh by the change that r²SCAN shows between the two. In HSE06, where we tested it, that leaves an error of about 2 meV per atom in an insulator, and up to 20 in a metal. Where both functionals give a crystal no moments and a gap of over 0.15 eV, and r²SCAN shows that the coarser mesh displaces its structure, that is corrected in the same way."}, "notes": ["r²SCAN0 began from r²SCAN's result, and ran on a coarser k-mesh. Its energy is corrected to the usual mesh by the change that r²SCAN shows between the two, which in a metal leaves it uncertain by 5 to 20 meV per atom."], "structure": {"origin_choice": 2, "cell": {"a": 7.656}, "sites": [["La", "8a", 0.125, 0.125, 0.125], ["Ir", "16d", 0.5, 0.5, 0.5]], "relaxed_in": "r²SCAN0", "starting_structure": "a measured one from the Crystallography Open Database", "before_relaxation": {"space_group": "Fd-3m", "origin_choice": 2, "cell": {"a": 7.686}, "sites": [["La", "8a", 0.125, 0.125, 0.125], ["Ir", "16d", 0.5, 0.5, 0.5]]}}, "values": {"volume_Å3_per_atom": 18.7, "density_g_per_cm3": 15.49, "formation_energy_eV_per_atom": -0.887, "band_gap_eV": 0.0, "magnetic_order": "none"}, "measured": ["Measured at an unlisted temperature: a = 7.686 Å (Compton and Matthias, Acta Crystallographica 12, 651, 1959; COD 2310884). The relaxed volume is 1.2% smaller."], "notes_on_the_results": {"notes": ["Relaxed LaIr₂: space group Fd-3m, 6 atoms in the primitive cell, 18.70 Å³ per atom, 15.49 g/cm³", "Neighbours: La has 12 Ir at 3.17 Å and 4 La at 3.32 Å. Ir has 6 Ir at 2.71 Å and 6 La at 3.17 Å [icosahedron].", "Formation energy: −0.887 eV per atom, from double hcp La (space group P6_3/mmc) and fcc Ir (space group Fm-3m).", "Magnetism: no moments. No lower state with moments came from a search in r²SCAN, or from a start with high spins in r²SCAN0.", "r²SCAN had relaxed the crystal to 19.04 Å³ per atom.", "Band gap (r²SCAN0): none, so it is a metal."]}, "run_times": {"this_calculation": ["r²SCAN single point, 7 runs (6 atoms): from 5 s (5×5×5 k-mesh) to 10 s (7×7×7 k-mesh, spin-polarised, light settings) on 4 vCPUs (AMD EPYC), summing to 56 s.", "r²SCAN relaxation (6 atoms, 7×7×7 k-mesh, 4 steps): 10 s on 4 vCPUs (AMD EPYC).", "r²SCAN0 single point, 3 runs (6 atoms, 5×5×5 k-mesh): from 15 s to 91 s (spin-polarised) on 16 vCPUs, summing to 2.3 min.", "r²SCAN0 relaxation (6 atoms, 5×5×5 k-mesh, 5 steps): 59 s on 16 vCPUs (AMD EPYC).", "Together these used 57 vCPU-minutes."]}}